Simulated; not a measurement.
{"formula": "C2H6F3NOSi", "space_group": "P2_1/c", "property": "electric field gradients and quadrupole couplings", "method": {"name": "r²SCAN+rVV10", "program": "dft", "known_error": "In our tests on 74 crystals, 83 quadrupole couplings of various elements lay typically 10% from the measured ones, and within 25% four times in five, though small ones can be far off."}, "notes": ["The gradients are for atoms at rest. Vzz is the tensor's principal value of largest size. A coupling is the size of eQVzz/h, for the isotope's tabulated quadrupole moment Q (Stone, IAEA, INDC(NDS)-0833, 2021). A site's number counts its element's sites in the structure's order.", "Our tests had no ²H, and no ¹⁴N in a molecule. Where water or a CH₃, NH₃ or NH₄ group turns, a measured coupling is an average, and can be far smaller.", "The remaining notes are on the crystal's structure and ground state.", "In a crystal of molecules, the gap in r²SCAN+rVV10 was typically 35 to 45% narrower than by G₀W₀ in our tests."], "caution": "Some of these results are doubtful; see the notes after them.", "structure": {"cell": {"a": 5.676, "b": 9.552, "c": 10.354, "beta": 107.68}, "sites": [["N", "4e", 0.1753, 0.1389, 0.2731], ["H", "4e", 0.0302, 0.5392, 0.1164], ["H", "4e", 0.0161, 0.1939, 0.0693], ["H", "4e", 0.0069, 0.0135, 0.1101], ["H", "4e", 0.1975, 0.6328, 0.3465], ["H", "4e", 0.1974, 0.5649, 0.8417], ["H", "4e", 0.2913, 0.0634, 0.4715], ["Si", "4e", 0.4297, 0.2191, 0.8079], ["C", "4e", -0.0133, 0.12, 0.1428], ["C", "4e", 0.1567, 0.0379, 0.3749], ["O", "4e", 0.1507, 0.2161, 0.8252], ["F", "4e", 0.359, 0.6866, 0.0955], ["F", "4e", 0.4529, 0.2177, 0.6586], ["F", "4e", 0.4679, 0.5661, 0.6421]], "relaxed_in": "r²SCAN+rVV10", "starting_structure": "a measured one from the Crystallography Open Database"}, "values": {"sites": {"N": {"Vzz_1e21_V_per_m2": 11.8, "asymmetry": 1.0, "isotope": "14N", "quadrupole_coupling_size_MHz": 5.82, "highest_NQR_line_MHz": 5.82}, "H1": {"Vzz_1e21_V_per_m2": 2.71, "asymmetry": 0.08, "isotope": "2H", "quadrupole_coupling_size_MHz": 0.187, "highest_NQR_line_MHz": 0.144}, "H2": {"Vzz_1e21_V_per_m2": 2.76, "asymmetry": 0.08, "isotope": "2H", "quadrupole_coupling_size_MHz": 0.19, "highest_NQR_line_MHz": 0.147}, "H3": {"Vzz_1e21_V_per_m2": 2.75, "asymmetry": 0.08, "isotope": "2H", "quadrupole_coupling_size_MHz": 0.19, "highest_NQR_line_MHz": 0.146}, "H4": {"Vzz_1e21_V_per_m2": 2.7, "asymmetry": 0.08, "isotope": "2H", "quadrupole_coupling_size_MHz": 0.187, "highest_NQR_line_MHz": 0.144}, "H5": {"Vzz_1e21_V_per_m2": 2.75, "asymmetry": 0.08, "isotope": "2H", "quadrupole_coupling_size_MHz": 0.19, "highest_NQR_line_MHz": 0.147}, "H6": {"Vzz_1e21_V_per_m2": 2.76, "asymmetry": 0.08, "isotope": "2H", "quadrupole_coupling_size_MHz": 0.191, "highest_NQR_line_MHz": 0.147}, "Si": {"Vzz_1e21_V_per_m2": -2.07, "asymmetry": 0.15}, "C1": {"Vzz_1e21_V_per_m2": 3.43, "asymmetry": 0.04}, "C2": {"Vzz_1e21_V_per_m2": 3.37, "asymmetry": 0.08}, "O": {"Vzz_1e21_V_per_m2": 21.9, "asymmetry": 0.39, "isotope": "17O", "quadrupole_coupling_size_MHz": 13.6, "highest_NQR_line_MHz": 3.96}, "F1": {"Vzz_1e21_V_per_m2": 11.3, "asymmetry": 0.28}, "F2": {"Vzz_1e21_V_per_m2": 11.2, "asymmetry": 0.28}, "F3": {"Vzz_1e21_V_per_m2": 10.7, "asymmetry": 0.04}}}, "ground_state": {"method": "r²SCAN+rVV10", "program": "dft", "energy_above_hull_meV_per_atom": 318, "magnetic_order": "none"}, "notes_on_the_results": {"notes": ["By Löwdin's projections, N's p orbital along the axis of Vzz holds 0.91 electrons, and the two across it 1.39 each on average. These counts move charge from anions to cations, so they compare only between sites with like neighbours, and to about 0.03 electron. In our tests such counts followed large changes of a gradient, but not always those of about 10%.", "Where the asymmetry is near 1, Vzz's sign and axis say little.", "The remaining notes are on the crystal's structure and ground state.", "Its volume ends 9% smaller than in the measured structure from which it began. The calculation leaves out thermal and zero-point expansion."]}, "run_times": {"this_property": ["r²SCAN+rVV10 single point with electric field gradients (56 atoms, 72 k-points): 22 s on 16 vCPUs (Intel Xeon).", "r²SCAN+rVV10 single point (56 atoms, 72 k-points): 21 s on 16 vCPUs (AMD EPYC).", "Together these used 11 vCPU-minutes."]}}